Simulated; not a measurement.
{"formula": "TiNiPdPt", "space_group": "I-4m2", "property": "relaxed structure and formation energy", "method": {"name": "r²SCAN", "program": "dft", "known_error": "On magnetic metals in our tests, it missed measured formation enthalpies by 0.08 eV per atom and volumes by 2% on average. Its competing phases and elements may have used any of our builds. Put on one zero, their energies agreed within 0.13 meV per atom in nine of ten, but about one magnetic run in fifty ended in another state."}, "notes": ["A learned potential took the relaxation's first steps, and DFT finished it. No distortion of lower symmetry was looked for, except any that an order of spins or orbitals brings, so the crystal may be unstable against one.", "The values with spin–orbit coupling rest on a further run, with no atom moved and the spins started along c. All the others leave it out.", "The hull is built from a list of measured and predicted phases of these elements, in the same method. Most of those were relaxed by a learned potential and then loosely by DFT, which in a few left the potential's cell as it was.", "In our tests the cohesive energies of 22 transition metals missed by 0.4 eV per atom on average, and a compound carries its elements' errors in proportion.", "The states at the Fermi level are averaged over about 0.1 eV.", "Our list of phases has no other structure of this formula, so none was compared."], "caution": "Some of these results are doubtful; see the notes after them.", "structure": {"cell": {"a": 3.762, "c": 7.85}, "sites": [["Ti", "2a", 0, 0, 0], ["Ni", "2c", 0, 0.5, 0.25], ["Pd", "2d", 0, 0.5, 0.75], ["Pt", "2b", 0, 0, 0.5]], "relaxed_in": "r²SCAN", "before_relaxation": {"source": "a calculated one from the Alexandria database", "space_group": "I-4m2", "cell": {"a": 3.812, "c": 7.856}, "sites": [["Ti", "2a", 0, 0, 0], ["Ni", "2c", 0, 0.5, 0.25], ["Pd", "2d", 0, 0.5, 0.75], ["Pt", "2b", 0, 0, 0.5]]}}, "values": {"formation_energy_eV_per_atom": -0.633, "energy_above_hull_meV_per_atom": 87, "cohesive_energy_eV_per_atom": 5.41, "band_gap_eV": 0.0, "states_at_fermi_level_per_eV_per_atom": 0.56, "unenhanced_sommerfeld_coefficient_mJ_per_K2_per_mol_of_atoms": 1.33, "density_g_per_cm3": 12.2, "volume_Å3_per_atom": 13.89, "magnetic_order": "ferromagnetic", "kind_of_order_is_decided_in_this_method": false, "net_moment_μB_per_formula_unit": 0.21, "formation_energy_with_spin_orbit_eV_per_atom": -0.626, "band_gap_with_spin_orbit_eV": 0.0, "states_at_fermi_level_with_spin_orbit_per_eV_per_atom": 0.57, "dimensions_of_bonding": 3, "is_polar": false, "nearest_neighbours_Å": {"Ni–Pd": 2.66, "Ti–Pt": 2.66}, "neighbours": {"Ti": "4 Pt at 2.66 Å, 4 Ni at 2.72 Å and 4 Pd at 2.72 Å [cuboctahedron]", "Ni": "4 Pd at 2.66 Å, 4 Ti at 2.72 Å and 4 Pt at 2.72 Å [cuboctahedron]", "Pd": "4 Ni at 2.66 Å, 4 Ti at 2.72 Å and 4 Pt at 2.72 Å [cuboctahedron]", "Pt": "4 Ti at 2.66 Å, 4 Ni at 2.72 Å and 4 Pd at 2.72 Å [cuboctahedron]"}, "shortest_distances_of_other_pairs_Å": {"Ti–Ti": 3.76, "Ni–Ni": 3.76, "Pd–Pd": 3.76, "Pt–Pt": 3.76}, "lowest_mixture_of_other_formulas": [{"formula": "TiNi2Pt", "space_group": "Cmcm", "share_of_atoms": 0.5, "formation_energy_eV_per_atom": -0.666, "structure_is_by_analogy": true}, {"formula": "Ti4Pd9Pt3", "space_group": "Pm", "share_of_atoms": 0.333, "formation_energy_eV_per_atom": -0.748, "structure_is_from": "our own calculations"}, {"formula": "Ti2Pd3Pt3", "space_group": "P6_3/mmc", "share_of_atoms": 0.167, "formation_energy_eV_per_atom": -0.826, "structure_is_from": "our own calculations"}], "energy_above_that_mixture_meV_per_atom": 87}, "notes_on_the_results": {"notes": ["The formation energy is relative to ω-Ti (lower in r²SCAN than its usual form), ferromagnetic fcc Ni, fcc Pd (ferromagnetic in r²SCAN, unlike the real metal; the moments lower that metal by about 10 meV per Pd atom) and fcc Pt.", "The magnetic order is undecided, since the lowest states are too close to rank with confidence. DFT often gives a metal weak moments that the real one lacks, so this one's may not be real."]}, "run_times": {"relaxation_and_ground_state": ["The learned potential PET-OMat, first guess at the structure, which DFT may not use (4 atoms): 10 s on 4 vCPUs (Intel Xeon).", "r²SCAN single point, 6 runs: from 7 s (4 atoms, 147 k-points, spin-polarised) to 61 s (8 atoms, 300 k-points, spin-polarised, light settings) on 4 vCPUs, summing to 2.9 min.", "r²SCAN single point (8 atoms, 1,944 k-points, spin-polarised): 20 s on 16 vCPUs (AMD EPYC).", "r²SCAN relaxation (4 atoms, 800 k-points, spin-polarised, 5 steps): 40 s on 4 vCPUs (Intel Xeon).", "r²SCAN relaxation, 2 runs (spin-polarised): 30 s (4 atoms, 3,888 k-points, 5 steps) and 35 s (8 atoms, 1,944 k-points, 4 steps) on 16 vCPUs.", "r²SCAN single point with band energies (4 atoms, 3,888 k-points, bands at 336 k-points, spin-polarised): 19 s on 16 vCPUs (AMD EPYC).", "r²SCAN single point with density of states (4 atoms, 15×15×15 k-mesh, spin-polarised): 16 s on 16 vCPUs (AMD EPYC).", "r²SCAN+SOC single point with density of states (4 atoms, 15×15×15 k-mesh): 53 s on 16 vCPUs (Intel Xeon).", "Together these used 61 vCPU-minutes."]}}